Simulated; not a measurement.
{"formula": "Cs3Er2I9", "space_group": "P6_3/mmc", "property": "band gap", "method": {"name": "HSE06, without phonons or spin–orbit coupling, but for the values that name the coupling", "program": "our DFT code", "known_error": "In our tests on six semiconductors with 4f electrons in the core, HSE06's gap was narrower than the measured one, mostly an edge of absorption, by 0.35 eV on average and by up to 0.6."}, "notes": ["Real 4f levels can lie within the gap, and absorb light below it.", "The remaining notes are on the crystal's structure and ground state.", "Er is calculated as trivalent, with its 4f electrons held in the core, so their moment and levels are left out. Its PAW file is pslibrary's, regenerated with an added f projector that was set by agreement with VASP.", "The ground state's values with spin–orbit coupling are our DFT code's without it, plus the changes that VASP finds in r²SCAN, since our DFT code can't add it with our PAW files that hold 4f electrons in the core."], "caution": "The crystal's structure or ground state is in some doubt; see the notes after the results.", "values": {"band_gap_eV": 3.54, "gap_type": "direct", "valence_top_at": "Γ", "conduction_bottom_at": "Γ", "least_direct_gap_eV": 3.54, "band_gap_with_spin_orbit_eV": 3.34, "least_direct_gap_with_spin_orbit_eV": 3.34}, "structure": {"cell": {"a": 8.324, "c": 20.943}, "sites": [["Cs", "2b", 0, 0, 0.25], ["Cs", "4f", "1/3", "2/3", 0.0716], ["Er", "4f", "1/3", "2/3", 0.6553], ["I", "6h", 0.5015, 0.003, 0.25], ["I", "12k", 0.1623, 0.3246, 0.5837]], "relaxed_in": "r²SCAN+rVV10", "starting_structure": "a measured one from the Crystallography Open Database"}, "ground_state": {"method": "r²SCAN+rVV10", "program": "our DFT code", "energy_above_hull_meV_per_atom": 0, "band_gap_eV": 3.0, "band_gap_with_spin_orbit_eV": 2.81, "magnetic_order_without_4f_moments": "none"}, "notes_on_the_results": {"notes": ["The gap with spin–orbit coupling is HSE06's, less the 0.20 eV that the coupling takes from the gap in VASP's r²SCAN on this structure. That is only an estimate, and may be too wide, since VASP's band edges weren't searched for. The least direct gap with it is estimated in the same way. The coupling can't be added in our DFT code, since our PAW files with 4f electrons in the core are only scalar-relativistic.", "The remaining notes are on the crystal's structure and ground state.", "The ground state's band edges weren't searched for again with spin–orbit coupling, so its gap with that may be too wide."]}, "run_times": {"this_property": ["Our DFT code, HSE06 single point with band energies (28 atoms, 9 k-points, bands at 4 k-points): 5.4 min on 32 vCPUs (AMD EPYC)."]}}